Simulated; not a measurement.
{"formula": "PbSe", "space_group": "Fm-3m", "property": "electronic permittivity and Born charges", "method": {"name": "HSE06 perturbation theory, with the ions held, on the structure from r²SCAN+rVV10", "program": "dft", "known_error": "In our tests of HSE06 on 19 crystals without moments, the electronic permittivity was typically 2% from the measured one, and at worst 35% too low."}, "notes": ["The indices and the reflectance, at normal incidence, hold well below the gap and above the vibrations, and the polarisability is by Clausius and Mossotti's relation.", "The structure's stability wasn't tested in HSE06.", "The remaining notes are on the crystal's structure and ground state.", "Without spin–orbit coupling, the gap in r²SCAN+rVV10 of a compound of Pb, Bi or Po can be far wider than the real one, as it is in PbTe and Bi₂Te₃.", "With spin–orbit coupling a gap in r²SCAN+rVV10 is usually too narrow, so it needn't be nearer the real one than the gap without."], "caution": "Some of these results are doubtful; see the notes after them.", "structure": {"cell": {"a": 6.14}, "sites": [["Pb", "4a", 0, 0, 0], ["Se", "4b", 0.5, 0.5, 0.5]], "relaxed_in": "r²SCAN+rVV10", "starting_structure": "a measured one from the Crystallography Open Database"}, "values": {"electronic_permittivity": 16.6, "refractive_index": 4.07, "principal_refractive_indices": [4.074, 4.074, 4.074], "birefringence": 0.0, "reflectance_below_the_gap": 0.367, "electronic_polarisability_Å3_per_formula_unit": 11.6, "electronic_permittivity_tensor": [[16.6, 0, 0], [0, 16.6, 0], [0, 0, 16.6]], "born_charges_e": [{"site": "Pb", "mean": 4.82}, {"site": "Se", "mean": -4.82}]}, "measured": ["The measured electronic permittivity is 23, from the refractive index (quoted by Egerton, thesis, 1968).", "Measured: electronic permittivity 25.2 (298 K).", "Measured: electronic permittivity 24 (cubic).", "Measured: refractive index 4.54 (NaCl-type, at 6000 nm).", "Measured: refractive index 4.7.", "Measured: refractive index 4.6 (at 3000 nm)."], "ground_state": {"method": "r²SCAN+rVV10", "program": "dft", "energy_above_hull_meV_per_atom": 0, "magnetic_order": "none"}, "notes_on_the_results": {"notes": ["Where the gap without exact exchange is narrow or closed, as it is here, HSE06's electronic permittivity can be far off. In our test on PbS, as HSE06 relaxed it, it was 24% too low.", "Spin–orbit coupling closes the gap in r²SCAN+rVV10, so these values, which leave it out, may be far off.", "The remaining notes are on the crystal's structure and ground state.", "An estimate puts this formula's other structure higher. It rests on a stored DFT result in the DFT code's r²SCAN+rVV10."]}, "run_times": {"this_property": ["HSE06 single point (2 atoms, 5×5×5 k-mesh): 5 s on 16 vCPUs (Intel Xeon).", "HSE06 DFPT permittivity and Born charges with their ground state (2 atoms, 5×5×5 k-mesh, 8×8×8 k-mesh for the field's response in a reduced basis, 3×3×3 k-mesh for the exact exchange in that response): 39 s on 16 vCPUs (Intel Xeon).", "Together these used 12 vCPU-minutes."]}}